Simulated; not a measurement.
{"formula": "Bi12TiO20", "space_group": "I23", "property": "core-level binding energy in X-ray photoemission", "of": {"line": "Ti 2p3/2"}, "method": {"name": "HSE06 without the valence electrons' spin–orbit coupling, with a core electron taken out of one atom in a supercell of 33 atoms, and the valence electrons relaxed (ΔSCF)", "program": "dft", "known_error": "In our tests without moments, this calculation in HSE06 missed 25 measured lines of B to Ti by 0.45 eV on average, mostly on the low side."}, "notes": ["The hole leaves the supercell charged. The DFT code adds 0.45 eV for its periodic images, with the electrons' permittivity of 5.7 that it gives in r²SCAN.", "Counted from the valence band's top, an energy tells as much of that top as of the atom's charge, and a spectrum that is counted from the Fermi level would lie higher.", "The energies are the calculation's own, with no measured line to set their scale. In the supercell, the DFT code's search for a lower state of the electrons was off. Satellites, vibrations and surfaces are left out.", "The remaining notes are on the crystal's structure and ground state.", "With spin–orbit coupling a gap in r²SCAN is usually too narrow, so it needn't be nearer the real one than the gap without."], "caution": "The crystal's structure or ground state is in some doubt; see the notes after the results.", "values": {"binding_energy_from_the_valence_band_top_eV": 454.24, "counted_from": "the valence band's top"}, "structure": {"cell": {"a": 10.217}, "sites": [["Bi", "24f", 0.0159, 0.1769, 0.3189], ["Ti", "2a", 0, 0, 0], ["O", "8c", 0.1932, 0.1932, 0.1932], ["O", "8c", 0.3967, 0.3967, 0.3967], ["O", "24f", 0.0125, 0.3667, 0.7478]], "relaxed_in": "r²SCAN", "starting_structure": "a calculated one from the Materials Project"}, "ground_state": {"method": "r²SCAN", "program": "dft", "energy_above_hull_meV_per_atom": 0, "magnetic_order": "none"}, "notes_on_the_results": {"notes": ["The same calculation in plain r²SCAN gives 457.02 eV. Part of that difference is the core's own, and alike in all of the element's crystals.", "The remaining notes are on the crystal's structure and ground state.", "The ground state's band edges weren't searched for again with spin–orbit coupling, so its gap with that may be too wide.", "Without spin–orbit coupling, a wide gap in r²SCAN of an oxide of Bi is typically within about 10% of the measured edge of absorption."]}, "run_times": {"this_property": ["HSE06 single point (33 atoms, 2×2×2 k-mesh): 2.5 min on 16 vCPUs (Intel Xeon).", "r²SCAN DFPT permittivity and Born charges with their ground state (33 atoms, 32 k-points, 160-point k-mesh for the field's response in a reduced basis): 24 min on 16 vCPUs (Intel Xeon).", "pydefect, image-charge correction: 2 s on 4 vCPUs (AMD EPYC).", "HSE06 ΔSCF core-level binding energy from a ground state and a spin-polarised core-hole run (33 atoms, 2×2×2 k-mesh): 3.4 min on 16 vCPUs (Intel Xeon).", "r²SCAN single point (33 atoms, 2×2×2 k-mesh): 8 s on 4 vCPUs (AMD EPYC).", "r²SCAN ΔSCF core-level binding energy from a ground state and a spin-polarised core-hole run (33 atoms, 2×2×2 k-mesh): 22 s on 16 vCPUs (Intel Xeon).", "Together these used 8.1 vCPU-hours."]}}